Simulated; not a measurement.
{"formula": "Rb3VO3S", "space_group": "R3c", "property": "spin–orbit splittings at the band edges", "method": {"name": "r²SCAN with spin–orbit coupling", "program": "dft", "known_error": "In our tests on 11 semiconductors with no atom heavier than tellurium, r²SCAN's split-off energies were typically 5% under the measured ones (in Carrier and Wei, arXiv:cond-mat/0403409), while its gaps are usually too narrow, and its spin splittings have had only one test against measurement (Sakano et al., arXiv:1205.3005)."}, "notes": ["The bands, and so the gap, were made self-consistent with spin–orbit coupling, with no atom moved.", "The remaining notes are on the crystal's structure and ground state.", "In a chromate or an alkali metal's vanadate, the gap in r²SCAN+rVV10 can be too wide, as four were by 15 to 23% in our tests."], "structure": {"cell": {"a": 9.67, "c": 14.05}, "sites": [["Rb", "18b", 0.0011, 0.3037, 0], ["V", "6a", 0, 0, 0.2159], ["O", "18b", 0.1708, 0.0108, 0.1777], ["S", "6a", 0, 0, 0.3763]], "relaxed_in": "r²SCAN+rVV10", "starting_structure": "a calculated one, made by putting other elements into a structure from the Materials Project or the Crystallography Open Database and relaxing it with the learned potential PET-OMat"}, "values": {"r²SCAN_gap_without_the_coupling_eV": 3.58, "r²SCAN_gap_with_the_coupling_eV": 3.56, "valence_top_at": "Γ", "conduction_bottom_at": "Γ", "valence_spin_splitting_meV": 0, "valence_spin_splitting_coefficient_α_eV_Å": "under 0.05", "conduction_spin_splitting_meV": 0, "conduction_spin_splitting_coefficient_α_eV_Å": "under 0.05"}, "ground_state": {"method": "r²SCAN+rVV10", "program": "dft", "energy_above_hull_meV_per_atom": 22, "magnetic_order": "none"}, "notes_on_the_results": {"notes": ["Without the coupling, neither edge is a threefold level that lies clear of the other bands, so no split-off energy is given.", "Spins at the valence edge: the band's two branches lie within 1 meV of each other. Near Γ they have no splitting that is linear in k, or one with a coefficient under 0.05 eV Å. The fit gives about 0.006, which is too small to be resolved here.", "Spins at the conduction edge: the band's two branches lie within 1 meV of each other. Near Γ they have no splitting that is linear in k, or one with a coefficient under 0.05 eV Å. The fit gives about 0.008, which is too small to be resolved here.", "The remaining notes are on the crystal's structure and ground state.", "The crystal lies 22 meV per atom above another structure of this formula, one built by analogy with a form of K₃VO₃S, in space group P2_1/m."]}, "run_times": {"this_property": ["r²SCAN single point, 2 runs (16 atoms): 12 s (32 k-points) and 29 s (108 k-points) on 4 vCPUs (Intel Xeon).", "r²SCAN single point with band energies (16 atoms, 32 k-points, bands at 42 k-points): 5 s on 16 vCPUs (AMD EPYC).", "r²SCAN single point with band energies (16 atoms, 32 k-points, bands at 3 k-points): 13 s on 4 vCPUs (Intel Xeon).", "r²SCAN+SOC single point with band energies (16 atoms, 32 k-points, with a search for the band edges over many further k-points): 86 s on 16 vCPUs (Intel Xeon).", "Together these used 28 vCPU-minutes."]}}